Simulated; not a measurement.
{"formula": "Ag3Au4Ge", "space_group": "I4/mmm", "property": "optical response and colour of a metal", "method": {"name": "r²SCAN", "program": "dft", "known_error": "In our tests on 21 metals, its reflectance near 633 nm missed the measured one by 4 percentage points in the median, but by 19 to 28 in copper, TiN and AuAl₂, and in an earlier test by 38 in VN."}, "notes": ["The spectrum is that of independent particles, without local fields or spin–orbit coupling. The free electrons' damping isn't calculated, but taken as 0.1 eV. The transitions between bands are smeared by 0.1 eV, and their lifetimes, which would smooth peaks and dips, are left out.", "A reflectance is a flat surface's at normal incidence, and the colour is that of its mirror reflection in daylight. They and ε are means over polarisations. The film is free-standing and has that mean ε, and the sunlight is AM1.5G. The sphere is far smaller than the wavelength, and a value for a range is a mean over photon energy.", "r²SCAN puts the filled d bands of Ag and Au too high, so any transitions from them begin too low, in a true metal by some tenths of an eV.", "The lowest plasmon is taken as the first energy at which ε₁ rises through zero with an ε₂ under 2, or under 5 if that zero is sharp."], "structure": {"cell": {"a": 4.197, "c": 15.866}, "sites": [["Ag", "2a", 0, 0, 0], ["Ag", "4e", 0, 0, 0.2487], ["Au", "8g", 0, 0.5, 0.124], ["Ge", "2b", 0, 0, 0.5]], "relaxed_in": "r²SCAN", "starting_structure": "a calculated one from the Alexandria database"}, "values": {"unscreened_plasma_energy_of_free_electrons_eV": 6.22, "least_unscreened_plasma_energy_over_polarisations_eV": 5.47, "polarisation_of_plasmon_and_onset": "across c", "lowest_plasmon_eV": null, "interband_onset_eV": null, "reflectance_percent": {"450 nm": 63, "550 nm": 69, "633 nm": 72, "650 nm": 72}, "permittivity_at_633_nm": {"ε1": -15, "ε2": 16}, "interband_ε2": {"0.5 eV": 89, "0.75 eV": 39, "1 eV": 37, "1.25 eV": 37, "1.5 eV": 22, "2 eV": 15, "3 eV": 7.5, "5 eV": 4.9}, "plasmonic_quality_−ε1/ε2_at_633_nm": 0.9, "colour_CIELAB": {"L*": 87, "a*": -2, "b*": 5, "C*": 6}, "sunlight_absorbed_by_an_opaque_piece_percent": 26, "daylight_through_a_10_nm_film_percent": 26, "width_of_hyperbolic_range_eV": 0.0, "absorption_of_a_small_sphere_in_water_um2_per_um3": {"400 to 700 nm": 21, "700 to 1350 nm": 3.2}, "mean_interband_ε2_from_800_to_2500_nm": 40}, "ground_state": {"method": "r²SCAN", "program": "dft", "energy_above_hull_meV_per_atom": 84, "magnetic_order": "none"}, "notes_on_the_results": {"notes": ["The free electrons' plasma energy is 6.22 eV (6.6 across c and 5.5 along c). The plasmon is given for light polarised across c, where the crystal conducts best. That polarisation's ε₁ first rises through zero at 7.21 eV, but with an ε₂ of 3.2 that is too damped to count as a plasmon. With such a loss a zero counts only if its width is under a fifth of its energy, and this one's width is 4.82 eV. That polarisation has no plasmon up to 23 eV.", "For light polarised across c, the ε₂ of the transitions between bands is already over 1 at 0.3 eV, the lowest energy that is looked at, so no onset is given.", "The absorption of a small sphere of it in water has no strong, clear peak between 0.5 and 5 eV, but rises to 93 μm² per μm³ by 5 eV. The sphere's plasmon needs ε₁ near −3.5 and a small ε₂.", "From 7.21 eV to 7.68 eV, ε₁ is negative for one polarisation and positive for another, and that is the widest of several such stretches. But to count as hyperbolic it has to be larger in size than ε₂ in both, and no such range is 0.05 eV wide. Within that stretch it comes nearest at 7.44 eV, where ε is 0.21 + 3.3i across c and −0.29 + 3.2i along c."]}, "run_times": {"this_property": ["r²SCAN single point with independent-particle optics (8 atoms, 512 k-points, 118 bands, k·p interpolation between the k-points): 1.8 min on 4 vCPUs (Intel Xeon)."]}}